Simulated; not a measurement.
{"material": "amorphous Hf₀.₆Ga₀.₄O₁.₁N₀.₄₇ on InAs", "family": "amorphous insulators on silicon, germanium and other cubic channels", "design": {"channel": "InAs", "host": "Hf", "guest": "Ga", "share": 0.4, "nitrogen": 0.3}, "what": "band alignment of amorphous Hf₀.₆Ga₀.₄O₁.₁N₀.₄₇ and InAs(001), as the mean of 10 stacks", "method": "A stack is periodic, with two abrupt interfaces on InAs(001), and has no native oxide, interlayer, hydrogen or fixed charge. Both of the channel's faces end in In. The insulator has just enough extra anions to take the electrons of the faces' cut bonds. The insulator was melted and quenched between the faces by the learned potential PET-MAD, with every mass set to 25 u, under restraints that keep the channel whole, its back bonds free of anions, the anions apart and the film unpolarised. Then r²SCAN relaxed it for up to about eight steps at one k-point, with the channel's inner planes held, and lined up the two sides by the potentials at their atoms. The insulator's edges are medians over 6 cells of the glass alone, which PET-MAD quenched and r²SCAN relaxed. They are from PBE0 with 1/ε∞ of exact exchange, in one snapshot of PET-MAD's zero-point and 300 K vibrations. The channel's edges are HSE06's at r²SCAN's lattice, with the valence edge raised as spin–orbit coupling raises r²SCAN's. The code is our DFT code, but for the channel's lattice and spin–orbit shift and the glass's ε∞, which are VASP's. The optical permittivity is from r²SCAN in VASP.", "check_against_measurements": {"summary": "This method failed its check, against internal photoemission from one group on 12 channels and photoemission from seven groups on silicon. Between channels, a change in the insulator's conduction edge over the channel's valence edge was 0.68 eV off (root mean square), where 0.5 was allowed and predicting no change gives 0.70. A change of insulator was 0.69 eV off for electrons, against 0.64, and 0.87 for holes, against 0.92. Without silica, both were about twice as far off as predicting no change. Against internal photoemission, the conduction edges of insulators other than silica lay 0.5 eV too low on silicon, on average, and 0.5 eV too high on germanium. Barriers for holes were 0.7 eV too high on average, and Al₂O₃'s and HfO₂'s on silicon 0.9 to 2.3 eV too high. Nine of the alloy channels weren't compared, SiGe among them. The channel's gap, which the barrier for electrons subtracts, is unchecked, as are the density, the permittivity and the bonds.", "properties": {}}, "caveats": ["The potential feels no long-range field, and it sets where the ions near the interface end up, and so the interface's dipole. Melting eight pairs again in r²SCAN moved their mean barriers by up to 0.7 eV, and the standard errors leave that out.", "A stack has a gap if r²SCAN gives it over 0.3 eV at its one k-point. The others are averaged in, and the mean is unsound if they are the majority.", "By our own rule, a cell is partly crystallised if its cations' strongest Bragg peak is over half a perfect crystal's. Glassy ones have 0.15 to 0.4 of it, and some lie between.", "The hybrid's gaps of these glasses can miss those of real films by about 2 eV either way. Silica's is 9.9 eV against a measured 8.9 (Afanas'ev and Stesmans, 2000)."], "percent_of_stacks_with_a_gap": 90.0, "channel_gap_ev": 0.236, "values": {"electron_barrier_ev": 2.552, "hole_barrier_ev": 1.527, "insulator_gap_ev": 4.316, "density_g_cm3": 7.846, "optical_permittivity": 4.55}, "standard_errors_of_sampling": {"electron_barrier_ev": 0.128, "hole_barrier_ev": 0.13, "insulator_gap_ev": 0.065, "density_g_cm3": 0.057, "optical_permittivity": 0.026}, "standard_deviation_between_stacks_ev": 0.345, "with_the_glass_edges_from": {"r2scan": {"electron_barrier_ev": 2.058, "hole_barrier_ev": 0.808}, "hse06": {"electron_barrier_ev": 2.393, "hole_barrier_ev": 1.347}, "dielectric_dependent_pbe0_at_rest": {"electron_barrier_ev": 2.638, "hole_barrier_ev": 1.585}}, "partly_crystallised_but_counted_with_the_rest": {"stacks": "0 of 10", "cells_of_the_glass": "0 of 6"}, "definitions": "The barrier for holes is the channel's valence edge less the insulator's, and that for electrons is the insulator's conduction edge less the channel's. By our own rule, the glass's valence edge passes over one filled level for every 20 anions, which in oxides usually puts it 0.2 to 0.7 eV under the highest, and with nitrogen can put it further. Its conduction edge passes over up to as many empty levels that are spread over fewer than ten atoms.", "run_times": ["r²SCAN and HSE06 on the channel's crystal in our DFT code (8 atoms): 52 s on 16 vCPUs (AMD EPYC).", "melt, quench and vibrations of the glass with PET-MAD, 6 runs (110 atoms): 937 to 1,235 s each on 4 vCPUs (Intel Xeon).", "r²SCAN relaxation of the glass in our DFT code, 6 runs (110 atoms): 159 to 661 s each on 16 vCPUs (AMD EPYC, Intel Xeon).", "levels of the glass in our DFT code, once with HSE06 and twice with dielectric-dependent PBE0, 6 runs (110 atoms): 504 to 989 s each on 16 vCPUs (AMD EPYC, Intel Xeon).", "melt and quench of the insulator on the channel with PET-MAD, 10 runs (265 atoms): 1,214 to 2,891 s each on 16 vCPUs (AMD EPYC).", "r²SCAN relaxation of the stack in our DFT code, 10 runs (265 atoms): 368 to 1,745 s each on 16 vCPUs (AMD EPYC, Intel Xeon)."]}